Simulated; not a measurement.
{"formula": "AgBiSCl2", "space_group": "Cmcm", "property": "point defect", "of": {"defect": "S on Cl's site"}, "method": {"name": "HSE06 supercell at one k-point, with the atoms held where r²SCAN left them after a search in PBEsol, and corrected for its size", "program": "VASP 6.6.1, with our DFT code for the band gap and the permittivities, and pydefect 0.10.1 for the correction", "known_error": "This sort of defect wasn't checked systematically, but donors' levels deeper than 0.1 eV were 0.3 eV from measured ones on average, and anion vacancies' 0.5 eV; it binds localised holes less deeply than our study in r²SCAN, by up to 2 eV in the widest gaps."}, "notes": ["Charges from +1 to −1 were calculated, in a supercell of 50 atoms whose images lie 11.3 Å apart. There, at one mean-value k-point, away from Γ, VASP relaxed ten defect structures with PBEsol, and then, with r²SCAN, the best at each charge that the defect held. A relaxation stops, often at its first step in the second functional, once it is predicted to gain under 4 meV more in the first or 8 meV in the second, and that gain is counted. One that runs out of steps may have up to 50 meV left. The size correction (after Kumagai and Oba) uses a static permittivity taken as 14 to 166 by axis. In our DFT code's perturbation theory with r²SCAN a polar vibration is too near zero in frequency to fix the permittivity, and that vibration is taken as real and very soft.", "Only the nearest neighbours are listed, so longer bonds may be left out.", "The remaining notes are on the crystal's structure and ground state.", "r²SCAN puts Cu's and Ag's filled d levels too high, so such a compound's gap is typically 1 to 2 eV too narrow, and can close.", "With spin–orbit coupling a gap in r²SCAN is usually too narrow, so it needn't be nearer the real one than the gap without."], "caution": "Some of these results are doubtful; see the notes after them.", "structure": {"cell": {"a": 4.022, "b": 13.846, "c": 8.741}, "sites": [["Ag", "4a", 0, 0, 0], ["Bi", "4c", 0, 0.2911, 0.25], ["S", "4c", 0, 0.9186, 0.25], ["Cl", "8f", 0, 0.3427, 0.5614]], "relaxed_in": "r²SCAN", "starting_structure": "a measured one from the Crystallography Open Database"}, "values": {"host_band_gap_eV": 1.96, "stable_charges": [1, -1], "further_charges_may_be_stable": true, "transition_levels": [{"charges": "+1/-1", "above_valence_band_eV": 0.36, "below_conduction_band_eV": 1.6}]}, "ground_state": {"method": "r²SCAN", "program": "our DFT code", "energy_above_hull_meV_per_atom": 0, "magnetic_order": "none"}, "notes_on_the_results": {"notes": ["VASP then ran HSE06 on three of the defect's structures and on the perfect cell, with the atoms held. Those are the states that were stable in r²SCAN or might become so, and the hybrid hasn't tested any other charge. The valence-band top is the perfect cell's highest level, moved by r²SCAN's step from its k-point to the true top, and the gap of 2.0 eV is HSE06's by our DFT code. These values leave out spin–orbit coupling, which narrows the ground state's gap by 0.39 eV.", "As the Fermi level rises through the gap, the defect's charge goes from +1 to −1. (+1/−1) lies 0.36 eV above the valence-band top and 1.60 eV below the conduction-band bottom. It takes more than one electron at once, but there the charge 0 lies 0.02 eV higher, so near that a negative U isn't shown.", "Counting from the valence-band top, the study from r²SCAN's energies, in the same gap, has (+1/0) unsettled at 0.04 eV; (0/−1) at 0.42 eV. That study's energy at a charge of 0 isn't plain r²SCAN's, whose self-interaction tends to spread a carrier. The trapped hole's energy is taken from its orbital, as calculated in the same structure without that carrier.", "At a charge of −1, it has 2 Ag at 2.63 Å, 3 Bi at 2.63 to 2.99 Å and 1 Cl at 3.24 Å, where Cl had 3 Bi at 2.81 to 3.19 Å, 2 Ag at 3.01 Å and 1 Cl at 3.30 Å. At a charge of +1, it has 1 Cl at 2.08 Å, 2 Ag at 2.59 Å and 2 Bi at 3.01 Å, where Cl had 3 Bi at 2.81 to 3.19 Å, 2 Ag at 3.01 Å and 1 Cl at 3.30 Å (of which 1 Bi is now 4.06 Å away), and lies 0.9 Å off the site, and one Cl atom has moved 0.7 Å off its site.", "With self-interaction taken out, the study in r²SCAN traps a hole 0.42 eV from the valence-band top, at a charge of 0. Methods can differ by half an eV or more on such a carrier, even on one structure."]}, "run_times": {"this_property": ["Our DFT code, r²SCAN single point, 2 runs (10 atoms): 8 s (40 k-points) and 18 s (162 k-points) on 4 vCPUs (AMD EPYC).", "Our DFT code, HSE06 single point with band energies (10 atoms, 81 k-points, bands at 2 k-points): 68 s on 16 vCPUs (AMD EPYC).", "Our DFT code, r²SCAN single point with band energies (10 atoms, 96 k-points, bands at 4 k-points): 12 s on 4 vCPUs (Intel Xeon).", "Our DFT code, r²SCAN DFPT Γ-point phonons, permittivity and Born charges with their ground state (10 atoms, 120 k-points, further k-points of its own for the field's response): 61 s on 16 vCPUs (AMD EPYC).", "Our DFT code, r²SCAN DFPT Γ-point phonons with their ground state (10 atoms, 400 k-points): 73 s on 16 vCPUs (AMD EPYC).", "pydefect, finite-size charge corrections, 16 runs: 2 to 3 s each on 4 vCPUs, summing to 39 s.", "Its runs, timed or not, include those on the perfect crystal, and the semilocal search for the defect's structures."]}}